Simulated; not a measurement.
{"title": "Diffusion of Bi through Hf, by vacancies", "series": ["Bi in elemental metals, on the host's site", "Guests in Hf, on the host's site"], "method": "Plane-wave PAW DFT in our DFT code, in a neutral periodic cell of the ideal crystal, of fixed size, at 0 K, with no zero-point energy or spin–orbit coupling. The learned potential PET-MAD-S 1.6 proposed starting structures, and gives none of the values. r²SCAN relaxed them with quicker settings: a 2×2×2 k-mesh, a smearing of 0.2 eV, coarser grids, larger cores for a host's late metals, and plane waves that fade out around 390 eV. r²SCAN's energies are single points at those structures, on a 5×5×5 mesh (interpolated from a coarser one) with that cutoff at 390 eV and a search for lower electronic and magnetic states, and are extrapolated from a smearing of 0.1 eV to none. PBEsol, RPBE and optB86b-vdW gave single points on the coarse mesh, with spin only where r²SCAN has moments and with those structures stretched to each one's own lattice, and take r²SCAN's correction for the mesh.", "search": "The potential found 7 forms and tried 27 paths between them. r²SCAN then made 8 relaxations, screened the saddles that could matter by single points, and made 9 climbing-image elastic bands, from bent starts. No saddle's vibrations were calculated. The search allows one vacancy, within 5.7 Å of the guest, and at most one host atom on a wrong site, so it leaves out clusters of vacancies. This is diffusion through the perfect lattice, while in a real film grain boundaries are often much faster.", "definitions": "The migration barrier is the highest saddle of the lowest path found on which the guest can travel without end, over the defect's lowest form. The pair has to travel as a whole, so the vacancy must also get round the guest, or leave it and come back. A binding energy is positive where the two attract. The activation energies are the highest saddle over the lone guest on its site, with and without the cost of making the vacancy, and hold at low temperature while few guests are paired. But where a vacancy costs less than the binding energy, most guests on these sites are paired in equilibrium, so the one with equilibrium vacancies counts from the pair, and equals the migration barrier. Clusters aren't allowed for. A guest that prefers another sort of site has to pay that difference too. A removed host atom joins the host. A relaxation volume is by how much the defect would swell the crystal at a fixed shape (which the bulk modulus also assumes), and directions are on the conventional cell's three axes.", "known_errors": "Against measurements, the main method's activation energies were 7% off on average (0.23 eV, and at worst 32% too low, for Pt in Pt) for self-diffusion in 9 metals, and 6% off on average (0.22 eV, and at worst 17% too high, for Al in Zr) for 14 solutes in Ni, W, Ti and Zr. Differences between guests in one host were off by 0.28 eV, which is 74% of their mean size, and 10 of the 11 over 0.3 eV had the right sign. That misses our mark for the differences. The barrier wasn't checked apart from the other terms. In tests, a final mesh 1.6 times as dense moved 9 barriers by 0.01 eV on average (0.4% of their size, and 0.03 eV at most), and 21 vacancies' formation energies by 0.03 eV on average (1.4% of their size, and 0.13 eV at most). Cells of twice the size moved 14 barriers by 0.09 eV on average (3.0% of their size, and 0.39 eV at most), and 12 vacancies' formation energies by 0.07 eV on average (2.3% of their size, and 0.29 eV at most). VASP in our DFT code's place moved 7 barriers by 0.01 eV on average (0.3% of their size, and 0.02 eV at most), and 4 vacancies' formation energies by 0.01 eV on average (0.3% of their size, and 0.02 eV at most). The search can miss a lower path or form. Of 53 routes that a test searched again, twice as hard and with other potentials, 4 ended with a saddle or a resting form over 0.1 eV lower, and 2 with one that much higher, by up to 23% of the barrier. Binding energies are less sure in proportion. The denser mesh moved 7 of them by 0.03 eV on average (9% of their size, and 0.06 eV at most), and the larger cells moved 10 by 0.04 eV (10%, and 0.14 eV at most).", "host": {"name": "Hf", "structure": "hexagonal close-packed", "space_group": "P6_3/mmc (194)", "r²SCAN lattice constants, Å": [3.199, 3.199, 5.047], "r²SCAN bulk modulus, GPa": 110, "supercell": "96 sites, at least 12.79 Å from their images"}, "values": {"migration barrier, eV": {"r²SCAN": 1.01, "PBEsol": 0.87, "RPBE": 0.87, "optB86b-vdW": 0.83}, "vacancy's formation energy, eV": {"r²SCAN": 2.52, "PBEsol": 2.35, "RPBE": 2.24, "optB86b-vdW": 2.32}, "activation energy with equilibrium vacancies, eV": {"r²SCAN": 3.11, "PBEsol": 2.9, "RPBE": 2.73, "optB86b-vdW": 2.81}, "binding energy of the lowest pair, eV": {"r²SCAN": 0.42, "PBEsol": 0.33, "RPBE": 0.38, "optB86b-vdW": 0.34}, "activation energy at a fixed concentration of vacancies, eV": {"r²SCAN": 0.59, "PBEsol": 0.54, "RPBE": 0.49, "optB86b-vdW": 0.49}, "r²SCAN binding energy of a pair 5.5 Å apart, partly with the quicker settings, eV": -0.02, "the path's highest hop that moves the guest": {"in which": "the guest moves 2.92 Å", "its top over the lowest pair, eV": {"r²SCAN": 1.01, "PBEsol": 0.87, "RPBE": 0.81, "optB86b-vdW": 0.83}}, "directions": "That barrier is for travel within the (0 0 1) plane or any equivalent. A vacancy that goes further than 5.7 Å from the guest wasn't tried, and might open more directions at that barrier.", "migration barrier in all three dimensions (an upper bound), eV": {"r²SCAN": 1.18, "PBEsol": 1.05, "RPBE": 1.1, "optB86b-vdW": 1.05}, "agreement": "r²SCAN, PBEsol, RPBE and optB86b-vdW put the migration barrier from 0.83 to 1.01 eV, a spread of 18% of r²SCAN's value."}, "rates": {"about": "Each is log₁₀ of a rate in s⁻¹, as ν exp(−E/kT) with that functional's energy. ν is 1.6 THz, the frequency in a sine-shaped well of the limiting hop's r²SCAN height, length and mass. That leaves out the entropy and the number of equivalent hops, which can add two or more decades, and an error of 0.1 eV is 0.75 decades at 400 °C.", "one pair's passages over the highest saddle": {"100 °C": {"r²SCAN": -1.4, "PBEsol": 0.5, "RPBE": 0.5, "optB86b-vdW": 1.1}, "400 °C": {"r²SCAN": 4.7, "PBEsol": 5.7, "RPBE": 5.7, "optB86b-vdW": 6.0}, "800 °C": {"r²SCAN": 7.5, "PBEsol": 8.1, "RPBE": 8.1, "optB86b-vdW": 8.3}}, "one guest atom's, with equilibrium vacancies": {"100 °C": {"r²SCAN": -29.7, "PBEsol": -26.9, "RPBE": -24.7, "optB86b-vdW": -25.7}, "400 °C": {"r²SCAN": -11.0, "PBEsol": -9.5, "RPBE": -8.2, "optB86b-vdW": -8.8}, "800 °C": {"r²SCAN": -2.4, "PBEsol": -1.4, "RPBE": -0.6, "optB86b-vdW": -1.0}}}, "the lowest form, in r²SCAN": {"form": "The guest is on a site of Hf, 0.1 Å from its centre. Empty site: Hf (3.1 Å from the guest).", "guest's nearest atoms' distances, Å": {"Hf": [3.11, 3.11, 3.14, 3.17, 3.17, 3.21, 3.22, 3.22, 3.24, 3.24, 3.27]}, "guest's moment, μB": 0.0, "relaxation volume, Å³": -5.3, "atoms around the guest (x y z from it, Å)": "Hf 1.50 -0.96 2.54; Hf 1.50 -0.96 -2.54; Hf 1.53 2.74 0.00; Hf -0.11 1.85 2.57; Hf -0.10 1.85 -2.57; Hf 1.55 -2.82 0.00; Hf -1.71 -0.94 2.56; Hf -1.71 -0.93 -2.56; Hf -1.65 -2.79 0.00; Hf -1.72 2.75 0.00; Hf -3.27 0.02 0.00"}, "the highest saddle, in r²SCAN": {"on a hop in which": "the guest moves 2.92 Å", "guest's nearest atoms' distances, Å": {"Hf": [2.93, 2.93, 2.94, 2.94, 3.51, 3.51, 3.55, 3.55]}, "guest's moment, μB": 0.0, "relaxation volume, Å³": -2.9, "atoms around the guest (x y z from it, Å)": "Hf 0.92 -2.43 -1.36; Hf -2.56 -0.42 1.36; Hf 2.57 0.46 -1.34; Hf -0.89 2.46 1.34; Hf -2.34 -2.29 -1.26; Hf -0.81 -3.17 1.26; Hf 0.83 3.21 -1.26; Hf 2.37 2.33 1.26"}, "path": {"about": "Energies here are r²SCAN's with the quicker settings, over form A, which is the lowest with the final ones. These hops can be repeated without end, and each round advances the guest by 1.6 Å along [1 0 0] on average.", "forms": {"A": {"energy, eV": 0.0, "form": "The guest is on a site of Hf, 0.1 Å from its centre. Empty site: Hf (3.1 Å from the guest)."}, "B": {"energy, eV": 0.0, "form": "The guest is on a site of Hf, 0.1 Å from its centre. Empty site: Hf (3.0 Å from the guest)."}}, "hops": [{"from": "B", "to": "B", "in which": "the guest moves 2.92 Å", "top, eV": 1.0}, {"from": "B", "to": "B", "in which": "an atom of Hf moves 3.12 Å", "top, eV": 0.84}]}, "run_times": ["r²SCAN relaxation of the perfect supercell, in our DFT code (96 atoms): 105 s on 16 vCPUs (AMD EPYC).", "r²SCAN single points at the full cutoff, on the fine mesh with a search for lower electronic states, and on the coarse mesh, in our DFT code, 2 runs (95 to 96 atoms): 1,105 to 1,167 s each on 32 vCPUs (AMD EPYC).", "single points in PBEsol, RPBE, optB86b-vdW, in our DFT code, 2 runs (95 to 96 atoms): 333 to 343 s each on 8 vCPUs (AMD EPYC).", "relaxations of a reference crystal or molecule in each functional, in our DFT code, 4 runs (2 to 6 atoms): 8 to 50 s each on 8 vCPUs (AMD EPYC, Intel Xeon 6975P-C).", "a search for forms and paths with the learned potential PET-MAD-S 1.6, which only proposes structures (95 atoms): 116 s on 8 vCPUs (Intel Xeon).", "a stretch of the search for the lowest path, which is many r²SCAN relaxations and elastic bands, in our DFT code (95 atoms): 306 s on one H100.", "r²SCAN single points at the full cutoff, on the fine mesh with a search for lower electronic states, and on the coarse mesh, in our DFT code, 8 runs (95 to 96 atoms): 50 to 100 s each on one H100.", "single points in PBEsol, RPBE, optB86b-vdW, in our DFT code, 2 runs (95 to 96 atoms): 13 to 108 s each on one H100.", "a search for single sites' forms with the learned potential PET-MAD-S 1.6, which only proposes structures, 2 runs (95 to 96 atoms): 71 to 109 s each on 4 vCPUs (AMD EPYC).", "r²SCAN relaxations of one site, in our DFT code, 2 runs (95 to 96 atoms): 364 to 526 s each on 8 vCPUs (AMD EPYC, AMD EPYC 9755)."]}